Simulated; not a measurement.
{"formula": "HoCuIn", "space_group": "P-62m", "property": "optical response and colour of a metal", "method": {"name": "r²SCAN", "program": "our DFT code", "known_error": "In our tests on 21 metals, its reflectance near 633 nm missed the measured one by 4 percentage points in the median, but by 19 to 28 in copper, TiN and AuAl₂, and in an earlier test by 38 in VN."}, "notes": ["The spectrum is that of independent particles, without local fields or spin–orbit coupling. The free electrons' damping isn't calculated, but taken as 0.1 eV. The transitions between bands are smeared by 0.1 eV, and their lifetimes, which would smooth peaks and dips, are left out.", "A reflectance is a flat surface's at normal incidence, and the colour is that of its mirror reflection in daylight. They and ε are means over polarisations. The film is free-standing and has that mean ε, and the sunlight is AM1.5G. The sphere is far smaller than the wavelength, and a value for a range is a mean over photon energy. The dip is the lowest clear local minimum from 390 to 750 nm, and its place is only rough.", "r²SCAN puts the filled d bands of Cu too high, so any transitions from them begin too low, in a true metal by some tenths of an eV. The 4f electrons of Ho are held in the core, so every transition from or to them is missing.", "The lowest plasmon is taken as the first energy at which ε₁ rises through zero with an ε₂ under 2, or under 5 if that zero is sharp. The strongest peak of energy loss can lie far higher. Over 8 eV ε₁ often grazes zero, so the plasmon can be many eV wide, and another zero could have counted. Its energy hasn't been tested against measurement.", "The remaining notes are on the crystal's structure and ground state.", "Ho is calculated as trivalent, with its 4f electrons held in the core, so their moment and levels are left out. Its PAW file is pslibrary's, regenerated with an added f projector that was set by agreement with VASP."], "values": {"unscreened_plasma_energy_of_free_electrons_eV": 3.81, "least_unscreened_plasma_energy_over_polarisations_eV": 2.51, "polarisation_of_plasmon_and_onset": "along c", "lowest_plasmon_eV": 13.42, "interband_onset_eV": null, "reflectance_percent": {"450 nm": 50, "550 nm": 55, "633 nm": 53, "650 nm": 55}, "permittivity_at_633_nm": {"ε1": -0.57, "ε2": 16}, "dip_in_reflectance": {"wavelength_nm": 410, "reflectance_percent": 45}, "interband_ε2": {"0.5 eV": 24, "0.75 eV": 44, "1 eV": 35, "1.25 eV": 30, "1.5 eV": 30, "2 eV": 16, "3 eV": 13, "5 eV": 6.2}, "plasmonic_quality_−ε1/ε2_at_633_nm": 0.04, "colour_CIELAB": {"L*": 78, "a*": -1, "b*": 4, "C*": 4}, "sunlight_absorbed_by_an_opaque_piece_percent": 43, "daylight_through_a_10_nm_film_percent": 25, "width_of_hyperbolic_range_eV": 0.0, "absorption_of_a_small_sphere_in_water_um2_per_um3": {"400 to 700 nm": 17, "700 to 1350 nm": 4.9}, "mean_interband_ε2_from_800_to_2500_nm": 34}, "structure": {"cell": {"a": 7.445, "c": 3.84}, "sites": [["Ho", "3f", 0.4097, 0, 0], ["Cu", "1a", 0, 0, 0], ["Cu", "2d", "1/3", "2/3", 0.5], ["In", "3g", 0.7439, 0, 0.5]], "relaxed_in": "r²SCAN", "starting_structure": "a calculated one from the Materials Project"}, "ground_state": {"method": "r²SCAN", "program": "our DFT code", "energy_above_hull_meV_per_atom": 0, "magnetic_order_without_4f_moments": "none"}, "notes_on_the_results": {"notes": ["The free electrons' plasma energy is 3.81 eV (2.5 across c and 5.6 along c). The plasmon is given for light polarised along c, where the crystal conducts best. That polarisation's ε₁ first rises through zero at 1.29 eV, but with an ε₂ of 22 that is too damped to count as a plasmon. The lowest zero that is sharp, or has little loss, is the plasmon at 13.42 eV.", "Up to 8 eV, the mean ε₂ of the transitions between bands has a local peak of 45 at 0.8 eV. For light polarised along c, the ε₂ of the transitions between bands is already over 1 at 0.3 eV, the lowest energy that is looked at, so no onset is given. A clear window, in which it stays under 1 just above the plasmon, is looked for only where the plasmon lies under 5 eV.", "At 633 nm, by axis, ε is 2.8 + 18i across c and −7.4 + 13i along c. Depending on the polarisation, it reflects 49% across c and 61% along c, a contrast of 12 points.", "The absorption of a small sphere of it in water has no strong, clear peak between 0.5 and 5 eV, but rises to 86 μm² per μm³ by 5 eV. The sphere's plasmon needs ε₁ near −3.5 and a small ε₂.", "From 0.32 eV to 1.28 eV, ε₁ is negative for one polarisation and positive for another, and that is the widest of several such stretches. But to count as hyperbolic it has to be larger in size than ε₂ in both, and no such range is 0.05 eV wide. Within that stretch it comes nearest at 0.50 eV, where ε is 33 + 38i across c and −90 + 31i along c."]}, "run_times": {"this_property": ["Our DFT code, r²SCAN single point with independent-particle optics (9 atoms, 396 k-points, 68 empty bands): 54 min on 4 vCPUs (AMD EPYC)."]}}